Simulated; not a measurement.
{"formula": "(NH4)2Mg3(SO4)3(OH)2·2H2O", "space_group": "Cmc2_1", "property": "point defect", "of": {"defect": "Mg vacancy", "site_is_one_of": [["Mg", "4a", 0, 0.1984, 0.26], ["Mg", "8b", 0.085, 0.4602, 0.5432]]}, "method": {"name": "r²SCAN+rVV10 supercell at one k-point, searched from several starting structures in PBEsol, corrected for its size, and set against HSE06's band edges", "program": "VASP 6.6.1, with our DFT code for the band edges and the permittivity, and pydefect 0.10.1 for the correction"}, "notes": ["Charges from +4 to −2 were calculated, in a supercell of 152 atoms whose images lie 9.7 Å apart. There, at one mean-value k-point, away from Γ, VASP relaxed 44 defect structures with PBEsol, and then, with r²SCAN+rVV10, the best at each charge that the defect held. A relaxation stops, often at its first step in the second functional, once it is predicted to gain under 4 meV more in the first or 8 meV in the second, and that gain is counted. One that runs out of steps may have up to 50 meV left. The size correction (after Kumagai and Oba) uses a static permittivity of 5.7 to 8.6 by axis.", "Only the nearest neighbours are listed, so longer bonds may be left out.", "The remaining notes are on the crystal's structure and ground state.", "The gap in r²SCAN+rVV10 is typically 20 to 30% too narrow, by our tests."], "caution": "Some of these results are doubtful; see the notes after them.", "values": {"stable_charges": null, "transition_levels": null, "formation_energy_with_fermi_level_at_valence_band_top_eV": null, "formation_energy_with_fermi_level_in_mid_gap_eV": null}, "structure": {"cell": {"a": 17.955, "b": 7.447, "c": 9.773}, "sites": [["N", "8b", 0.1943, 0.0357, 0.0023], ["H", "4a", 0, 0.1958, 0.5068], ["H", "4a", 0, 0.473, 0.7565], ["H", "8b", 0.084, 0.1664, 0.7125], ["H", "8b", 0.1631, 0.2575, 0.7113], ["H", "8b", 0.1571, 0.0532, 0.5458], ["H", "8b", 0.219, 0.0207, 0.4177], ["H", "8b", 0.1677, 0.1528, 0.9777], ["H", "8b", 0.2354, 0.059, 0.0731], ["Mg", "4a", 0, 0.1984, 0.26], ["Mg", "8b", 0.085, 0.4602, 0.5432], ["S", "4a", 0, 0.1879, 0.939], ["S", "8b", 0.1725, 0.2994, 0.2694], ["O", "4a", 0, 0.0772, 0.8125], ["O", "4a", 0, 0.0707, 0.0606], ["O", "4a", 0, 0.3074, 0.4555], ["O", "4a", 0, 0.4531, 0.1753], ["O", "8b", 0.0672, 0.3026, 0.9363], ["O", "8b", 0.1136, 0.1605, 0.2592], ["O", "8b", 0.1189, 0.2325, 0.6549], ["O", "8b", 0.1605, 0.4091, 0.3931], ["O", "8b", 0.1711, 0.413, 0.1447], ["O", "8b", 0.2455, 0.209, 0.279]], "relaxed_in": "r²SCAN+rVV10", "starting_structure": "a measured one from the Crystallography Open Database"}, "ground_state": {"method": "r²SCAN+rVV10", "program": "our DFT code", "energy_above_hull_meV_per_atom": 0, "magnetic_order": "none"}, "notes_on_the_results": {"notes": ["The band edges are HSE06's, by our DFT code, 7.2 eV apart. Aligned by the mean electrostatic potential, HSE06's valence-band top lies 0.84 eV below r²SCAN+rVV10's, and its conduction-band bottom 0.48 eV above r²SCAN+rVV10's, whose gap is 5.91 eV with the supercell's settings. Unless it is said below, a deep level stays put while those edges move, so its depth changes by that edge's shift.", "The defect's levels aren't settled, since at a charge of +3, +1, 0 and −1 a run didn't finish or didn't settle.", "The study goes on without counting those runs of the defect, so none of the numbers below is settled. That leaves no calculated state at a charge of +3 and +1, though one there may be stable. It may lie far lower, so any formation energy below may be far too high, and any charge beyond those that were calculated is a guess. As the Fermi level rises through the gap, the defect's charge goes from +2 to −1, then −2. (+2/−1) isn't settled: at a charge of +1, a state that holds its electron may be missing. Whatever that state's energy, the charges +2 and 0 cross 0.94 eV above the valence-band top and 6.29 eV below the conduction-band bottom. (−1/−2) lies 3.45 eV above the valence-band top and 3.78 eV below the conduction-band bottom: its hole traps itself on a single O (one with 1 H and 2 Mg neighbours). That comes from the closed shell's own orbital, counted from the band edge, which avoids the self-interaction that spreads such a carrier. This level moves with that edge, so HSE06's shift is no part of its depth.", "At a charge of −2, one H atom nearby moves 1.0 Å towards the site, and then has 1 O at 0.97 Å, while 3 other H atoms move 0.6 to 0.8 Å. At a charge of +2, one H atom nearby moves 3.0 Å, into the empty site, and then has 1 O at 0.99 Å, and 3 atoms have between them formed 2 O–O bonds of 1.46 Å. At a charge of −1 the defect has the trapped hole. 94% of its orbital is on one O. The O's bond to H, of 0.97 Å, lengthens by 0.16 Å, and its 2 bonds to Mg, of 1.95 Å, lengthen by 0.20 Å.", "Formation energy, not settled: 2.34 eV with the Fermi level in mid-gap (3.97 eV at the valence-band top and −4.89 eV at the conduction-band bottom), with a chemical potential, counted from the element at 0 K, of −3.99 eV for Mg, in equilibrium with elemental S, solid Mg(OH)₂ from the Materials Project, solid MgSO₄·H₂O from the Materials Project and solid MgSO₄·7H₂O from the Materials Project. By these energies the crystal can't form from H₂, N₂ and O₂ at 1000 K and 1 bar (−0.71 eV for H, −1.03 eV for N and −1.10 eV for O), so the growth that needs the least of those gases is taken, whether or not it is the best. Where the energy is below zero, the defect would form until it had moved the Fermi level.", "At a charge of −1 the defect can capture an electron from the conduction-band bottom, which frees 3.78 eV. Its luminescence isn't settled, since its levels aren't, so these numbers are only for information. The atoms then move, by 2.3 amu^½ Å in mass-weighted distance, and give 1.76 eV to phonons, so the emission peaks at 2.01 eV. Of that relaxation, 0.40 eV is the correction for the cell's size, mostly for the ions' polarisation beyond it. The motion and its forces are only those within the cell. By the forces that set off that motion, the phonons' mean energy is 146 meV, and so the Huang–Rhys factor is 12. That makes the band 1.19 eV wide at half its height in the cold, and 1.20 eV at 300 K. The two states' parabolas cross 0.58 eV up, which is the classical barrier to capture without light. Any error in HSE06's gap passes into these energies.", "At a charge of +4, +3, +2, +1, 0 and −1 at least one starting structure didn't settle, or rearranged the whole cell, and is left out. It didn't settle on every site, so a lower one may have been missed. At a charge of 0 or above, the vacancy's holes can bond the anions around it in many ways. So further starting structures brought those anions together, or moved one towards the empty site. The most promising new structures, if any, were also relaxed in r²SCAN+rVV10, and count where it finds them clearly lower. A still lower one isn't ruled out.", "These further numbers aren't settled. With a calculated band mass of 0.5 free-electron masses, a hydrogen-like model would bind the electron at a charge of +1 by roughly 0.58 eV, though it doesn't hold for so tight an orbit."], "on_the_method": {"known_error": "This sort of defect wasn't checked systematically, but donors' levels deeper than 0.1 eV were 0.4 eV from measured ones on average, and anion vacancies' 0.6 eV; formation energies were 0.5 eV off for Schottky and Frenkel pairs, nearly all in halides, and a like calculation of neutral oxygen vacancies was 0.8 eV off."}}, "run_times": {"this_property": ["Our DFT code, r²SCAN single point, 2 runs (76 atoms): 16 s (3×3×3 k-mesh) and 31 s (72 k-points) on 16 vCPUs (AMD EPYC).", "Our DFT code, r²SCAN single point with band energies, 4 runs (76 atoms): from 21 s (3×3×3 k-mesh, bands at 10 k-points) to 41 s (3×3×3 k-mesh, bands at 34 k-points) on 16 vCPUs, summing to 2.0 min.", "Our DFT code, HSE06 single point with band energies (76 atoms, 12 k-points, bands at 1 k-point): 2.6 min on 32 vCPUs (Intel Xeon).", "Our DFT code, r²SCAN DFPT Γ-point phonons, permittivity and Born charges with their ground state (76 atoms, 3×3×3 k-mesh, further k-points of its own for the field's response): 18 min on 16 vCPUs (Intel Xeon).", "pydefect, finite-size charge corrections, 21 runs: 2 to 13 s each on 4 vCPUs, summing to 80 s.", "Its runs, timed or not, include those on the perfect crystal, and any on an element, but not those behind its hull of competing phases."]}}